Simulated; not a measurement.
{"formula": "HfIr2Pd", "space_group": "P4/mmm", "property": "relaxed structure and formation energy", "method": {"name": "r²SCAN", "program": "dft", "known_error": "On alloys and other crystals with few anions or none in our tests, it missed measured formation enthalpies by 0.05 eV per atom and volumes by 1.5% on average. Its competing phases and elements may have used any of our builds. Put on one zero, their energies agreed within 0.13 meV per atom in nine of ten, but about one magnetic run in fifty ended in another state."}, "notes": ["A learned potential took the relaxation's first steps, and DFT finished it. No distortion of lower symmetry was looked for, except any that an order of spins or orbitals brings, so the crystal may be unstable against one.", "The values with spin–orbit coupling rest on a further run, with no atom moved. All the others leave it out.", "The hull is built from a list of measured and predicted phases of these elements, in the same method. Most of those were relaxed by a learned potential and then loosely by DFT, which in a few left the potential's cell as it was.", "In our tests the cohesive energies of 22 transition metals missed by 0.4 eV per atom on average, and a compound carries its elements' errors in proportion.", "The states at the Fermi level are averaged over about 0.1 eV.", "The formation energy is relative to hcp Hf, fcc Ir and fcc Pd (ferromagnetic in r²SCAN, unlike the real metal; the moments lower that metal by about 10 meV per Pd atom).", "Our list of phases has no other structure of this formula, so none was compared."], "structure": {"cell": {"a": 3.979, "c": 3.898}, "sites": [["Hf", "1a", 0, 0, 0], ["Ir", "2e", 0, 0.5, 0.5], ["Pd", "1c", 0.5, 0.5, 0]], "relaxed_in": "r²SCAN", "before_relaxation": {"source": "a calculated one from the Alexandria database", "space_group": "P4/mmm", "cell": {"a": 3.999, "c": 3.934}, "sites": [["Hf", "1a", 0, 0, 0], ["Ir", "2e", 0, 0.5, 0.5], ["Pd", "1c", 0.5, 0.5, 0]]}}, "values": {"formation_energy_eV_per_atom": -0.774, "energy_above_hull_meV_per_atom": 85, "cohesive_energy_eV_per_atom": 6.95, "band_gap_eV": 0.0, "states_at_fermi_level_per_eV_per_atom": 0.56, "unenhanced_sommerfeld_coefficient_mJ_per_K2_per_mol_of_atoms": 1.33, "density_g_per_cm3": 18.01, "volume_Å3_per_atom": 15.43, "magnetic_order": "none", "formation_energy_with_spin_orbit_eV_per_atom": -0.775, "band_gap_with_spin_orbit_eV": 0.0, "states_at_fermi_level_with_spin_orbit_per_eV_per_atom": 0.55, "dimensions_of_bonding": 3, "is_polar": false, "nearest_neighbours_Å": {"Hf–Ir": 2.79, "Ir–Pd": 2.79}, "neighbours": {"Hf": "8 Ir at 2.79 Å and 4 Pd at 2.81 Å [cuboctahedron]", "Ir": "4 Hf at 2.79 Å, 4 Pd at 2.79 Å and 4 Ir at 2.81 Å [cuboctahedron]", "Pd": "8 Ir at 2.79 Å and 4 Hf at 2.81 Å [cuboctahedron]"}, "shortest_distances_of_other_pairs_Å": {"Hf–Hf": 3.9, "Pd–Pd": 3.9}, "lowest_mixture_of_other_formulas": [{"formula": "HfIr3", "space_group": "Pm-3m", "share_of_atoms": 0.667, "formation_energy_eV_per_atom": -0.848, "structure_is_from": "the Materials Project"}, {"formula": "HfPd3", "space_group": "P6_3/mmc", "share_of_atoms": 0.333, "formation_energy_eV_per_atom": -0.881, "structure_is_from": "the Materials Project"}], "energy_above_that_mixture_meV_per_atom": 85}, "notes_on_the_results": {"notes": ["No lower state came from starting with parallel or opposed spins."]}, "run_times": {"relaxation_and_ground_state": ["The learned potential PET-MAD, first guess at the structure, which DFT may not use (4 atoms): 11 s on 4 vCPUs (AMD EPYC).", "r²SCAN single point, 12 runs: from 6 s (4 atoms, 500 k-points, light settings) to 24 s (8 atoms, 250 k-points, spin-polarised, light settings) on 4 vCPUs (AMD EPYC), summing to 2.2 min.", "r²SCAN relaxation (4 atoms, 588 k-points, 5 steps): 14 s on 4 vCPUs (AMD EPYC).", "r²SCAN relaxation (4 atoms, 3,528 k-points, 4 steps): 12 s on 16 vCPUs (AMD EPYC).", "r²SCAN single point with band energies (4 atoms, 686 k-points, bands at 307 k-points): 17 s on 4 vCPUs (AMD EPYC).", "r²SCAN single point with density of states (4 atoms, 2,304 k-points): 22 s on 4 vCPUs (AMD EPYC).", "r²SCAN+SOC single point with density of states (4 atoms, 2,304 k-points): 22 s on 16 vCPUs (AMD EPYC).", "Together these used 22 vCPU-minutes."]}}